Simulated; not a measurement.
{"formula": "SmCuCd", "space_group": "P-62m", "property": "orbital make-up of the electronic states", "method": {"name": "r²SCAN, with Löwdin's projections of the states", "program": "our DFT code", "known_error": "In our tests on 61 crystals, our DFT code and VASP agreed within 0.05 eV on a centre and 1 point on a share nine times in ten, but another choice of orbitals often changes a share by 10 to 60% of itself, and typically moves a centre by 0.1 eV, or by 0.3 for an early metal's d and 0.7 for a metal's p."}, "notes": ["Our DFT code projects the states on free atoms' orbitals, made orthogonal by Löwdin's method, and our own script averages over energy, so counts and shares are approximate.", "A shell's centre is the mean energy of the middle 80% of its filled states, over all its element's atoms, and its marks are the means around their 10% and 90% points. Its count includes its share of the bonds, so a formally empty shell has one too.", "In our tests against measurement (in arXiv:1505.05245 and arXiv:2007.11150), r²SCAN put the d states of Zn and Cd 1.6 to 3.2 eV too high.", "Energies are from the Fermi level, and states are counted down to −12 eV, or −17 for Sm 5d and Cd 4d. A shell may have gaps between its marks, so its centre is a mean and needn't be a level. Weight in a distant band can pull a mark far out, and the centre too.", "Densities of states are of both spins, and are converged to about 5%, except beside narrow peaks and in dips. Those at the Fermi level are averaged over about 0.1 eV, so beside a steep edge they take in its tail.", "The rest of the states lies in shells that aren't named, such as most elements' outer s, or in no orbital, as between the atoms. Most metals' empty p shells aren't projected on, so their neighbours' counts and shares take in part of that weight.", "The d shell of Sm is wide enough to take in part of the neighbours' states, so its weight in the filled states and at the Fermi level can be too high.", "The remaining notes are on the crystal's structure and ground state.", "Sm is calculated as trivalent, with its 4f electrons held in the core, so their moment and levels are left out. Its PAW file is pslibrary's, regenerated with an added f projector that was set by agreement with VASP."], "values": {"filled_shells": {"Sm 5d": {"electrons_per_atom": 2.5, "centre_eV": -1.86, "lower_mark_eV": -4.6, "upper_mark_eV": -0.2}, "Cu 3d": {"electrons_per_atom": 9.7, "centre_eV": -3.14, "lower_mark_eV": -3.5, "upper_mark_eV": -2.7}, "Cd 4d": {"electrons_per_atom": 9.9, "centre_eV": -8.96, "lower_mark_eV": -9.2, "upper_mark_eV": -8.7}}, "states_at_the_fermi_level_per_eV_per_atom": 0.73, "mean_states_per_eV_per_atom_in_ranges_from_the_fermi_level": {"−1.5 to 0 eV": 0.52, "−0.3 to 0 eV": 0.73, "0 to 0.3 eV": 0.75, "0 to 1.5 eV": 0.55}, "shares_at_the_fermi_level_percent": {"Sm 5d": 57, "Cu 3d": 4, "Cd 4d": 1, "the rest": 38}, "states_at_the_fermi_level_per_eV_per_atom_of_its_element": {"Sm 5d": 1.25, "Cu 3d": 0.089, "Cd 4d": 0.011}}, "structure": {"cell": {"a": 7.475, "c": 3.995}, "sites": [["Sm", "3f", 0.4137, 0, 0], ["Cu", "1a", 0, 0, 0], ["Cu", "2d", "1/3", "2/3", 0.5], ["Cd", "3g", 0.7543, 0, 0.5]], "relaxed_in": "r²SCAN", "starting_structure": "a calculated one from the Materials Project"}, "ground_state": {"method": "r²SCAN", "program": "our DFT code", "energy_above_hull_meV_per_atom": 1, "magnetic_order_without_4f_moments": "none"}, "notes_on_the_results": {"notes": ["Within 1.5 eV of the Fermi level the density of states, per eV and atom and averaged over about 0.1 eV, is highest (0.78) at +0.30 eV. It stays above half of that from −1.18 to +0.83 eV. Within 1.5 eV of the Fermi level it is lowest (0.18) at −1.45 eV."]}, "run_times": {"this_property": ["Our DFT code, r²SCAN single point with density of states (9 atoms, 324 k-points, 1,700-point k-mesh for the density of states): 36 s on 16 vCPUs (AMD EPYC)."]}}